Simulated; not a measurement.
{"formula": "Cu2O", "space_group": "Pn-3m", "property": "point defect", "of": {"defect": "O vacancy"}, "method": {"name": "DD-RSH-CAM supercell at one k-point, with the atoms relaxed from where r²SCAN left them after a search in PBEsol, and corrected for its size, with r²SCAN's changes of energy in a larger supercell of 120 atoms", "program": "VASP 6.6.1, with our DFT code for the band gap and the permittivities, and pydefect 0.10.1 for the correction", "known_error": "Seven anion vacancies' levels were 0.2 eV from measured ones on average; those tests had no larger supercell and no relaxation in the hybrid."}, "notes": ["Charges from +2 to 0 were calculated, in a supercell of 54 atoms whose images lie 9.5 Å apart. There, at one mean-value k-point, away from Γ, VASP relaxed five defect structures with PBEsol, and then, with r²SCAN, the best at each charge that the defect held. A relaxation stops, often at its first step in the second functional, once it is predicted to gain under 4 meV more in the first or 8 meV in the second, and that gain is counted. One that runs out of steps may have up to 50 meV left. The size correction (after Kumagai and Oba) uses a static permittivity of 9.2.", "The remaining notes are on the crystal's structure and ground state.", "r²SCAN binds monovalent Cu in oxides too weakly against divalent Cu and the metal, by about 0.1 eV for each Cu atom in our test against measurement. So it makes Cu₂O unstable against CuO and Cu, though the real one is stable.", "r²SCAN puts Cu's and Ag's filled d levels too high, so such a compound's gap is typically 0.8 to 1.5 eV too narrow, and can close."], "caution": "Some of these results are doubtful; see the notes after them.", "values": {"host_band_gap_eV": 2.36, "stable_charges": [0], "further_charges_may_be_stable": true, "transition_levels": []}, "structure": {"origin_choice": 2, "cell": {"a": 4.246}, "sites": [["Cu", "4b", 0, 0, 0], ["O", "2a", 0.25, 0.25, 0.25]], "relaxed_in": "r²SCAN", "starting_structure": "a measured one from the Crystallography Open Database"}, "ground_state": {"method": "r²SCAN", "program": "our DFT code", "energy_above_hull_meV_per_atom": 27, "magnetic_order": "none"}, "notes_on_the_results": {"notes": ["VASP then relaxed the perfect cell and one of the defect's structures in DD-RSH-CAM, on the same lattice. The perfect cell's atoms moved by up to 0.01 Å, which gained 0.01 eV, and the defect's structures were given the same moves beforehand. The valence-band top is the perfect cell's highest level, moved by r²SCAN's step from its k-point to the true top, and the gap of 2.4 eV is DD-RSH-CAM's by our DFT code. DD-RSH-CAM's share of exact exchange falls from 100% at short range to 12% at long range, which is the inverse of the crystal's electronic permittivity, and is half way between at 0.4 Å. In our tests DD-RSH-CAM gives Cu₂O its measured gap, but makes those of CuCl, CuBr and CuI 0.5 to 0.8 eV too wide.", "With r²SCAN, VASP also relaxed the states that are stable or nearly so in a larger supercell, of 120 atoms whose images lie 12.7 Å apart, and corrected them likewise. That changed their energies by −0.09 eV at 0. DD-RSH-CAM wasn't run in that cell, and its energies at those charges are given the same changes.", "The defect is neutral at every Fermi level, with no level found in the gap. No positive state was found to be stable in the gap. No negative state was found to be stable in the gap.", "Counting from the valence-band top, the study from r²SCAN's energies, in HSE06's gap of 2.0 eV, has no level in the gap.", "At a charge of 0, its 4 nearest Cu (at first 1.84 Å away) move about 0.3 Å inwards.", "The defect's own relaxation in DD-RSH-CAM gained 0.08 eV at 0.", "No run was made at a negative charge, since the search stops where PBEsol shows no level of the defect's own for more electrons, so such a state isn't ruled out."]}, "run_times": {"this_property": ["Our DFT code, r²SCAN DFPT permittivity and Born charges with their ground state (6 atoms, 500 k-points, 500-point k-mesh for the density and further k-points of its own for the field's response): 26 s on 4 vCPUs (AMD EPYC).", "Our DFT code, RPA@r²SCAN dielectric matrix at one q-point with its ground state (6 atoms, 2×2×2 k-mesh, 687 empty bands, 150 eV screening cutoff): 6 s on 4 vCPUs (AMD EPYC).", "Our DFT code, DD-RSH-CAM single point (6 atoms, 256 k-points): 19 s on 16 vCPUs (AMD EPYC).", "Our DFT code, r²SCAN single point (6 atoms, 108 k-points): 4 s on 4 vCPUs (AMD EPYC).", "Our DFT code, HSE06 single point (6 atoms, 256 k-points): 11 s on 16 vCPUs (AMD EPYC).", "Our DFT code, r²SCAN single point with band energies (6 atoms, 256 k-points, bands at 4 k-points): 6 s on 4 vCPUs (AMD EPYC).", "Our DFT code, r²SCAN DFPT Γ-point phonons, permittivity and Born charges with their ground state (6 atoms, 500 k-points, 500-point k-mesh for the density and further k-points of its own for the field's response): 13 s on 16 vCPUs (AMD EPYC).", "pydefect, finite-size charge corrections, 3 runs: 2 s each on 4 vCPUs (AMD EPYC), summing to 6 s.", "Its runs, timed or not, include those on the perfect crystal, and the semilocal search for the defect's structures."]}}